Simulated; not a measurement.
{"formula": "Sc2O(TeO3)2", "space_group": "C2/c", "property": "band gap under pressure", "method": {"name": "r²SCAN, from cells of slightly less and more volume with the shape and atoms relaxed, at 0 K", "program": "dft", "known_error": "In our tests of r²SCAN on nine mostly stiff crystals without moments, the gap's dE/d ln V was on average 1.0 eV from the measured one and its dE/dP 7 meV per GPa, though a soft crystal's error per GPa can be many times that."}, "notes": ["The slopes leave out spin–orbit coupling, which can change them.", "The remaining notes are on the crystal's structure and ground state.", "The gap in r²SCAN is typically 20 to 30% too narrow, by our tests."], "caution": "Some of these results are doubtful; see the notes after them.", "values": {"gap_slope_with_pressure_meV_per_GPa": -10.0, "gap_slope_with_log_volume_eV": 0.67, "least_direct_gap_slope_with_log_volume_eV": 0.22, "hydrostatic_bulk_modulus_GPa": 67.1}, "structure": {"cell": {"a": 9.273, "b": 8.039, "c": 9.933, "beta": 115.13}, "sites": [["Sc", "8f", 0.131, 0.0734, 0.4396], ["Te", "8f", 0.2154, 0.2549, 0.8009], ["O", "4e", 0, 0.9455, 0.25], ["O", "8f", 0.0992, 0.118, 0.0732], ["O", "8f", 0.1942, 0.4296, 0.0786], ["O", "8f", 0.2209, 0.2846, 0.3563]], "relaxed_in": "r²SCAN", "starting_structure": "a calculated one from the Alexandria database"}, "ground_state": {"method": "r²SCAN", "program": "dft", "energy_above_hull_meV_per_atom": 80, "band_gap_eV": 3.94, "band_gap_with_spin_orbit_eV": 3.91, "magnetic_order": "none"}, "notes_on_the_results": {"notes": ["With 2% less and more volume (steps of 0.02 in ln V), and the shape and atoms relaxed, the pressure changes by +1.49 and −1.19 GPa, which is a bulk modulus of 67.1 GPa. Each 1% of volume changes a by 0.51%, b by 0.28% and c by 0.27%, and the angles too.", "The r²SCAN gap changes by −12 meV when squeezed and by +14 meV when stretched, so dE/d ln V is 0.67 eV and dE/dP is −10.0 meV per GPa.", "The least direct gap changes by −3 meV when squeezed and by +6 meV when stretched, so its dE/d ln V is 0.22 eV and its dE/dP is −3.3 meV per GPa. The two sides differ, so that slope is rough.", "Its elastic constants didn't settle whether the structure is mechanically stable, and these results are for it with its symmetry kept.", "A slope of under 1 eV in the volume is within the method's error, so even its sign is unsure."]}, "run_times": {"this_property": ["r²SCAN relaxation in a fixed cell, 7 runs (22 atoms, 128 k-points): from 13 s (3 steps) to 2.2 min (8 steps) on 16 vCPUs, summing to 4.3 min.", "r²SCAN single point with band energies, 3 runs (22 atoms): from 17 s (30 k-points, bands at 59 k-points) to 26 s (36 k-points, bands at 61 k-points) on 16 vCPUs, summing to 61 s.", "Together these used 85 vCPU-minutes."]}}